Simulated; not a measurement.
{"formula": "NaCrTiO4", "space_group": "Imma", "property": "magnetocrystalline anisotropy and orbital moments", "method": {"name": "r²SCAN with spin–orbit coupling, in the projected form, by second variation, without the spins' canting", "program": "dft", "known_error": "On insulators with first-row d³ or high-spin d⁵ ions in our tests, it missed the measured anisotropy by up to 0.35 meV per magnetic atom. On eight of those in the DFT code, second variation missed by up to 0.13 meV, which was half of that crystal's measured value, and gave the wrong sign for one with a tiny anisotropy. r²SCAN has no unique form for spins that can tilt. On 60 random magnets with small cells, in the DFT code but with older PAW data and coarser k-meshes, the spin–orbit part in its multicollinear form, which we trust less, differed from the projected form's by a median of 21%, and had the other sign for 6."}, "notes": ["These values belong to the calculated collinear order, which may well not be the real one, and another order would have others.", "In the calculated order, spins are parallel out to 3.07 Å, and opposed in all of the Cr–Cr pairs at 5.23 Å and in 4/5 at 6.06 Å. The real crystal's pattern can be another.", "Spin–orbit coupling is added to the collinear state by second variation. In r²SCAN the spin moments within atomic spheres are Cr ±2.44 μB. This calculation leaves out the U, so its moments and gap differ from the ground state's. Without spin–orbit coupling, and on a rough k-mesh, the gap is about 1.6 eV.", "The anisotropy is for 0 K, and includes the dipolar energy. We haven't tested the orbital moments against measurements.", "The remaining notes are on the crystal's structure and ground state.", "In our tests on oxides, the gap in r²SCAN with a U missed measured ones by 0.5 eV on average, and was about as often too wide as too narrow.", "r²SCAN+U can choose the wrong magnetic order, or give one to a crystal that really has none."], "values": {"anisotropy_constant_MJ_per_m3": 0.1, "anisotropy_energy_meV_per_magnetic_atom": 0.05, "easy_axis": "a", "hard_axis": "c", "direction_is_clear_of_the_known_error": false, "orbital_moments_μB": {"spins along a": {"Cr": -0.025}, "spins along b": {"Cr": -0.021}}}, "structure": {"cell": {"a": 6.062, "b": 6.145, "c": 8.52}, "sites": [["Na", "4e", 0, 0.25, 0.6255], ["Cr", "4a", 0, 0, 0], ["Ti", "4c", 0.25, 0.25, 0.25], ["O", "8h", 0, 0.0409, 0.2365], ["O", "8i", 0.2127, 0.25, 0.0217]], "relaxed_in": "r²SCAN+U (U = 1 eV on Cr and 1.4 eV on Ti)", "starting_structure": "a calculated one from the Alexandria database"}, "ground_state": {"method": "r²SCAN+U", "program": "dft", "energy_above_hull_meV_per_atom": 47, "magnetic_order": "antiferromagnetic"}, "notes_on_the_results": {"notes": ["The easiest direction comes out as a. Spins along b cost 0.050 meV per magnetic atom more, and along c, the hardest, 0.052. The barrier between the first two is K = 0.102 MJ/m³. In our tests on insulators semilocal functionals have missed by as much as this K, so which direction is easiest is in some doubt.", "In meV per magnetic atom, the energy along b less that along a is made of +0.097 from spin–orbit coupling in second variation and −0.047 from the dipolar fields between the atoms (without a sample's shape). Half the change in each element's spin–orbit energy is Na +0.000, Cr +0.096, Ti −0.002, O +0.003. That splits what two elements cause together equally between them, and would add up to the first part if second order were exact.", "Orbital moments are means over a site's atoms, projected on orthogonalised (Löwdin) atomic orbitals, in second variation, and positive where parallel to the atom's spin.", "The dipolar part is summed over the spin density of the run without spin–orbit coupling. It leaves out each atom's field on itself, taking an atom to be all the points that lie nearest to it. With touching spheres as the atoms, it would be −0.040 meV per magnetic atom, in place of −0.047.", "In its projected form, r²SCAN sees the spin density only along the direction that is being tested, so a tilt of the spins away from that direction has no exchange field. Symmetry lets the spins cant when they lie along some of these directions. The projected form leaves out the energy of that canting, which can exceed the whole anisotropy, and reverse its sign. Second variation in the multicollinear form, which includes canting but can also give an ion a false anisotropy, above all one of spin ½, comes out unstable, so the collinear order may be no minimum.", "The finest k-mesh has 288 points, with a smearing of 0.05 eV. The directions are compared by their free energies at that smearing. The PAW data and the cutoff, of 594 eV, are the defaults of the DFT code."]}, "run_times": {"this_property": ["r²SCAN single point (28 atoms, 36 k-points, spin-polarised): 39 s on 4 vCPUs (Intel Xeon).", "NumPy and SciPy, dipolar sum over the spin density: 36 s on 4 vCPUs (Intel Xeon).", "r²SCAN single point with force-theorem magnetic anisotropy, continued from the converged state, 2 runs (28 atoms, 36 k-points, 288-point k-mesh for the non-self-consistent bands, spin-polarised): 5.6 to 7.0 min each on 4 vCPUs (Intel Xeon).", "Together these used 55 vCPU-minutes."]}}